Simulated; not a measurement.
{"formula": "HfNbMn4", "space_group": "P-3m1", "property": "Bader charges", "method": {"name": "r²SCAN, with Bader's analysis of the density", "program": "our DFT code", "known_error": "In our tests on over 100 crystals, our DFT code's and VASP's mean charges of an element differed by 0.01 e in the median, and by about 0.3 e at most, in perchlorates, where our DFT code's match a calculation with all the electrons."}, "notes": ["Sites are numbered by element in the order of the structure's list, and are given only where an element's atoms differ by 0.05 e or more.", "A Bader charge is not an oxidation state: in a salt it's usually smaller, and in an alloy it also counts how the atoms share the space.", "Our own script averages the atoms' charges, and gives any maximum of the density on a bond between two like atoms of a non-metal or metalloid to those atoms.", "Electrons between the atoms, as in an electride, count as an atom's unless the density has a maximum there.", "The values leave out spin–orbit coupling.", "The remaining notes are on the crystal's structure and ground state.", "A non-collinear magnetic order, of which none was calculated, may be lower.", "r²SCAN can give a metal moments that are too large, or that the real one lacks, and can choose the wrong order.", "r²SCAN's large moments on Mn made several metals' volumes over 5% too large in our tests."], "caution": "The crystal's structure or ground state is in some doubt; see the notes after the results.", "structure": {"cell": {"a": 5.089, "c": 8.16}, "sites": [["Hf", "2d", "1/3", "2/3", 0.0718], ["Nb", "2d", "1/3", "2/3", 0.4353], ["Mn", "1a", 0, 0, 0], ["Mn", "1b", 0, 0, 0.5], ["Mn", "6i", 0.1714, 0.8286, 0.7468]], "relaxed_in": "r²SCAN", "starting_structure": "a calculated one, made by putting other elements into a structure from the Materials Project or the Crystallography Open Database and relaxing it with the learned potential PET-OMat"}, "values": {"mean_charges_e": {"Hf": 1.2, "Nb": 0.54, "Mn": -0.44}, "charges_of_unlike_sites_e": {"Mn1": -0.61, "Mn2": -0.35, "Mn3": -0.42}, "mean_basin_volumes_Å3": {"Hf": 15.2, "Nb": 17.0, "Mn": 14.8}}, "ground_state": {"method": "r²SCAN", "program": "our DFT code", "energy_above_hull_meV_per_atom": 4, "magnetic_order": "antiferromagnetic"}, "notes_on_the_results": {"notes": ["The remaining notes are on the crystal's structure and ground state.", "In its magnetic order, a distortion strains the crystal by up to 1.4% and shifts atoms by up to 0.09 Å, which is averaged out in the structure that is given."]}, "run_times": {"this_property": ["Our DFT code, r²SCAN single point with Bader charges (24 atoms, 240 k-points, spin-polarised): 2.1 min on 16 vCPUs (AMD EPYC)."]}}